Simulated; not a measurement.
{"formula": "Cd3BeS4", "space_group": "I-42m", "property": "surface energy and band edges", "of": {"face": "(0 0 1)", "termination": "half a plane of Cd, with 2 S at 1.54 Å beneath it as cut"}, "method": {"name": "r²SCAN on a slab, with HSE06 for the band edges that are marked so", "program": "dft", "known_error": "In our tests on ten faces, ionisation energies were on average 0.4 eV off in HSE06 and 0.8 in r²SCAN, and up to 1.1 and 1.7 too low (MgO), and seven faces' affinities 0.3 and 0.4 eV off on average, and up to 0.9 and 1.2; the surface energy is untested."}, "notes": ["The cut leaves half of one plane on each side, and a face that ends in a whole plane can have very different values.", "The cut breaks 12.6 Cd–S (2.53 Å) bonds per nm², for the two new faces together.", "The slab is bare and stoichiometric. A learned potential (PET-OMat) chose its cut and starting positions, from which r²SCAN relaxed it, with its middle held. A reconstruction may have been missed.", "The remaining notes are on the crystal's structure and ground state.", "The gap in r²SCAN is typically 20 to 30% too narrow, by our tests."], "caution": "Some of these results are doubtful; see the notes after them.", "values": {"surface_energy_J_per_m2": 0.74, "ionisation_energy_eV": 5.72, "electron_affinity_eV": 3.57, "ionisation_energy_hse06_eV": 6.05, "electron_affinity_hse06_eV": 3.34, "gap_at_face_eV": 2.15, "tensile_surface_stress_averaged_over_directions_N_per_m": -0.1, "outer_atoms_move_out_from_slab_middle_A": {"Cd": -1.11}}, "structure": {"cell": {"a": 5.634, "c": 11.119}, "sites": [["Cd", "2a", 0, 0, 0], ["Cd", "4d", 0, 0.5, 0.25], ["Be", "2b", 0, 0, 0.5], ["S", "8i", 0.2186, 0.2186, 0.3887]], "relaxed_in": "r²SCAN", "starting_structure": "a calculated one from the Alexandria database", "slab": {"atoms": 32, "thickness_A": 22.2, "surface_cell": {"a": 5.63, "b": 5.63, "gamma": 90.0}}}, "ground_state": {"method": "r²SCAN", "program": "dft", "energy_above_hull_meV_per_atom": 32, "magnetic_order": "none"}, "notes_on_the_results": {"notes": ["Relaxing moves Cd atoms by up to 1.1 Å, so the values are of a face that has rearranged, and may no longer end as it was cut."]}, "run_times": {"this_property": ["The learned potential PET-OMat, first guess at the structure, which DFT may not use (8 atoms): 8 s on 4 vCPUs (Intel Xeon).", "The learned potential PET-OMat, screening and relaxations of candidate slabs, 3 runs (at most 128 atoms): from 50 s (1 face) to 5.0 min (13 faces) on 16 vCPUs (AMD EPYC), summing to 6.9 min.", "r²SCAN relaxation in a fixed cell, 5 runs (cell with vacuum): from 14 s (24 atoms, 9 k-points, 5 steps) to 50 s (72 atoms, 6 k-points, 5 steps) on 16 vCPUs (AMD EPYC), summing to 2.2 min.", "r²SCAN relaxation in a fixed cell (24 atoms, 9 k-points, cell with vacuum, 4 steps): 82 s on 4 vCPUs (Intel Xeon Platinum 8375C).", "r²SCAN single point, 10 runs: from 5 s (8 atoms, 63 k-points) to 79 s (48 atoms, 8 k-points, cell with vacuum) on 4 vCPUs, summing to 4.9 min.", "r²SCAN single point, 3 runs (cell with vacuum): from 13 s (40 atoms, 9 k-points) to 38 s (72 atoms, 8 k-points) on 16 vCPUs (AMD EPYC), summing to 70 s.", "r²SCAN single point with band energies, 3 runs (cell with vacuum): from 30 s (40 atoms, 9 k-points, bands at 13 k-points) to 1.9 min (72 atoms, 8 k-points, bands at 18 k-points) on 16 vCPUs (AMD EPYC), summing to 3.0 min.", "r²SCAN single point with band energies (8 atoms, 75 k-points, bands at 1 k-point): 8 s on 4 vCPUs (AMD EPYC).", "HSE06 single point with band energies (8 atoms, 75 k-points, bands at 2 k-points): 17 s on 16 vCPUs (AMD EPYC).", "HSE06 single point, 3 runs (cell with vacuum): from 28 s (24 atoms, 4 k-points) to 1.7 min (48 atoms, 3 k-points) on 16 vCPUs (AMD EPYC), summing to 2.9 min.", "Together these used 4.8 vCPU-hours.", "These runs were for 3 cuts of its faces together."]}}